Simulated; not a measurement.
{"formula": "PtGe", "space_group": "Pnma", "property": "relaxed structure and ground state", "method": {"name": "B3LYP", "program": "dft", "in_general": "The crystal is relaxed with density functional theory in a plane-wave PAW code, using B3LYP, a hybrid functional that was fitted to molecules, with a fifth of exact exchange, with spin. DFT starts from a learned potential's guess (PET-MAD or PET-OMat) where that lies near the starting structure, and from the starting structure too where the guess goes far. A few collinear magnetic orders are tried wherever a moment survives, and the relaxation keeps the starting symmetry unless such an order lowers it. All this is at 0 K, for perfectly ordered crystals, without zero-point energy, spin–orbit coupling, a Hubbard U or long-range dispersion forces. Here r²SCAN relaxes each crystal first and searches its magnetic orders. B3LYP then relaxes it again on a coarser k-mesh, and its energy is corrected to the usual mesh by the change that r²SCAN shows between the two. In HSE06, where we tested it, that leaves an error of about 2 meV per atom in an insulator, and up to 20 in a metal. Where both functionals give a crystal no moments and a gap of over 0.15 eV, and r²SCAN shows that the coarser mesh displaces its structure, that is corrected in the same way."}, "notes": ["B3LYP began from r²SCAN's result, and ran on a coarser k-mesh. Its energy is corrected to the usual mesh by the change that r²SCAN shows between the two, which in a metal leaves it uncertain by 5 to 20 meV per atom."], "structure": {"cell": {"a": 5.929, "b": 3.745, "c": 6.243}, "sites": [["Pt", "4c", 0.0117, 0.25, 0.1948], ["Ge", "4c", 0.31, 0.25, 0.913]], "relaxed_in": "B3LYP", "starting_structure": "a measured one from the Crystallography Open Database", "before_relaxation": {"space_group": "Pnma", "cell": {"a": 5.719, "b": 3.697, "c": 6.084}, "sites": [["Pt", "4c", 0.0005, 0.25, 0.1908], ["Ge", "4c", 0.315, 0.25, 0.91]]}}, "values": {"volume_Å3_per_atom": 17.33, "density_g_per_cm3": 12.83, "formation_energy_eV_per_atom": -0.478, "band_gap_eV": 0.0, "magnetic_order": "none"}, "measured": ["Measured at an unlisted temperature: a = 5.719 Å, b = 3.697 Å and c = 6.084 Å (Graeber et al., Acta Crystallographica B 29, 1991, 1973; COD 2107071). The relaxed volume is 7.8% larger. In the measured cell, the relaxed fractional coordinates put every atom within 0.07 Å of its measured place."], "notes_on_the_results": {"notes": ["Relaxed PtGe: space group Pnma, 8 atoms in the primitive cell, 17.33 Å³ per atom, 12.83 g/cm³", "Neighbours: Pt has 6 Ge at 2.49 to 2.76 Å and 4 Pt (2 at 3.04 and 2 at 3.07 Å). Ge has 6 Pt at 2.49 to 2.76 Å. The shortest Ge–Ge distance is 3.12 Å.", "Formation energy: −0.478 eV per atom, from fcc Pt (space group Fm-3m, ferromagnetic in the lowest state that our search found in B3LYP, unlike the real metal) and Ge (space group Fd-3m).", "Magnetism: no moments. No lower state with moments came from a search in r²SCAN, or from a start with high spins in B3LYP.", "r²SCAN had relaxed the crystal to 16.42 Å³ per atom.", "Band gap (B3LYP): none, so it is a metal."]}, "run_times": {"this_calculation": ["r²SCAN single point, 7 runs (8 atoms): from 9 s (72 k-points, spin-polarised) to 47 s (616 k-points) on 4 vCPUs, summing to 3.1 min.", "r²SCAN relaxation, 2 runs (8 atoms): 8 s (300 k-points, 5 steps) and 10 s (648 k-points, 4 steps) on 16 vCPUs (AMD EPYC).", "B3LYP single point, 3 runs (8 atoms, 108 k-points): from 90 s (spin-polarised) to 2.3 min on 16 vCPUs, summing to 5.7 min.", "B3LYP relaxation (8 atoms, 108 k-points, 9 steps): 8.9 min on 16 vCPUs (AMD EPYC).", "Together these used 4.2 vCPU-hours."]}}